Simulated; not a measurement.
{"formula": "NiPO4", "space_group": "C2", "property": "Bader charges", "method": {"name": "r²SCAN+U (U = 2.4 eV on Ni), with Bader's analysis of the density", "program": "our DFT code", "known_error": "In our tests on over 100 crystals, our DFT code's and VASP's mean charges of an element differed by 0.01 e in the median, and by about 0.3 e at most, in perchlorates, where our DFT code's match a calculation with all the electrons."}, "notes": ["A Bader charge is not an oxidation state: in a salt it's usually smaller, and in an alloy it also counts how the atoms share the space.", "Our own script averages the atoms' charges, and gives any maximum of the density on a bond between two like atoms of a non-metal or metalloid to those atoms.", "Electrons between the atoms, as in an electride, count as an atom's unless the density has a maximum there.", "The remaining notes are on the crystal's structure and ground state.", "r²SCAN+U can choose the wrong magnetic order, or give one to a crystal that really has none."], "caution": "The crystal's structure or ground state is in some doubt; see the notes after the results.", "values": {"mean_charges_e": {"Ni": 1.52, "P": 3.87, "O": -1.35}, "mean_basin_volumes_Å3": {"Ni": 10.1, "P": 2.7, "O": 15.3}}, "structure": {"cell": {"a": 7.059, "b": 5.557, "c": 5.003, "beta": 130.75}, "sites": [["Ni", "2a", 0, 0, 0], ["P", "2b", 0, 0.3134, 0.5], ["O", "4c", 0.1446, 0.1688, 0.8456], ["O", "4c", 0.2011, 0.4667, 0.5445]], "relaxed_in": "r²SCAN+U (U = 2.4 eV on Ni)", "starting_structure": "a calculated one from the Alexandria database"}, "ground_state": {"method": "r²SCAN+U", "program": "our DFT code", "energy_above_hull_meV_per_atom": 234, "magnetic_order": "ferromagnetic", "kind_of_order_is_decided_in_this_method": false}, "notes_on_the_results": {"notes": ["The remaining notes are on the crystal's structure and ground state.", "Started from a learned potential's guess instead, DFT relaxes the crystal into another form, with space group I-4 and 14.66 Å³ per atom, which is 40 meV per atom lower.", "Another structure of this formula, one from the Materials Project in space group P2_1/m, lies 110 meV per atom below the crystal.", "The gap depends on the magnetic order: on the k-points of the final runs in r²SCAN+U, an order with opposed spins at +8.0 meV per Ni has a gap of about 0.5 eV, where the given order has none.", "The crystal comes out as a metal with its U, which suits insulators: a U favours moments, and an order of charges or orbitals that would open a gap can be missed."]}, "run_times": {"this_property": ["Our DFT code, r²SCAN+U single point with Bader charges (6 atoms, 1,440 k-points, spin-polarised): 59 s on 16 vCPUs (Intel Xeon)."]}}